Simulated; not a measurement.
{"formula": "NaCeP2Se6", "space_group": "P2_1/c", "property": "the gap and the moments in a hybrid functional", "method": {"name": "a hybrid functional, starting from the crystal as relaxed in r²SCAN+rVV10", "program": "dft", "settings": {"hybrid": "r2SCAN0"}, "run_in": "r²SCAN0", "as_run": ["The DFT code calculated the crystal as relaxed in r²SCAN+rVV10, with no atom moved and in its magnetic order, in r²SCAN0, which has 25% exact exchange at every range, with the rest of exchange and correlation from r²SCAN."], "in_general": "Bands and any moments are made self-consistent in the hybrid from the ground state's magnetic order, with atoms held and without spin–orbit coupling. The less a crystal screens, the more exact exchange it needs. In our tests against 125 nonmagnetic solids' measured gaps, HSE06 was mostly nearer where PBE0 gave under 5 eV, which averaged 0.5 too wide. PBE0 was nearer above. Beyond 6.5 eV both fell short. The DFT code gives the levels and the moments, and our own scripts find the band edges among them."}, "notes": ["The DFT code calculated the crystal as relaxed in r²SCAN+rVV10, with no atom moved and in its magnetic order, in r²SCAN0, which has 25% exact exchange at every range, with the rest of exchange and correlation from r²SCAN."], "values": {"band_gap_by_r²SCAN0_in_eV": 3.82}, "structure": {"cell": {"a": 12.112, "b": 7.681, "c": 11.686, "beta": 111.77}, "sites": [["Na", "4e", 0.1426, 0.1097, 0.3767], ["Ce", "4e", 0.3422, 0.6075, 0.5877], ["P", "4e", 0.1918, 0.6125, 0.2465], ["P", "4e", 0.3187, 0.0996, 0.7479], ["Se", "4e", 0.0833, 0.5015, 0.3392], ["Se", "4e", 0.1123, 0.7, 0.0557], ["Se", "4e", 0.2042, 0.2065, 0.1257], ["Se", "4e", 0.3079, 0.6785, 0.8525], ["Se", "4e", 0.4054, 0.1957, 0.9374], ["Se", "4e", 0.4488, 0.5261, 0.183]], "relaxed_in": "r²SCAN+rVV10", "starting_structure": "a measured one from the Crystallography Open Database"}, "notes_on_the_results": {"notes": ["Band gap (r²SCAN0): 3.82 eV, direct, at Γ. Both edges belong to the majority spin. r²SCAN+rVV10's own gap is 0.98 eV, and direct, at the zone-boundary point k = (0.5, 0, 0). Here k is in the reciprocal axes of the conventional cell.", "Moments in r²SCAN0: Ce 1.00 (1.00 before) μB, with a net moment of 1.00 μB per formula unit."]}, "run_times": {"this_calculation": ["r²SCAN0 single point (40 atoms, 9 k-points, spin-polarised): 63 min on 32 vCPUs (Intel Xeon).", "r²SCAN0 single point with band energies (40 atoms, 9 k-points, bands at 3 k-points, spin-polarised): 43 min on 32 vCPUs (AMD EPYC).", "Together these used 57 vCPU-hours."]}}